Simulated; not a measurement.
{"formula": "Cd0.633Mg0.367CN2", "space_group": "R-3m", "property": "random alloy", "of": {"alloy": "Cd1-xMgxCN2", "x": 0.367}, "method": {"name": "r²SCAN on a special quasirandom cell of 120 atoms, at 0 K and without the entropy of mixing; the gap is HSE06's without spin–orbit coupling, self-consistent on one k-point, plus what a dense mesh adds in the end members, and with degenerate band edges averaged", "program": "The DFT code, and icet 4.0 for the arrangement", "known_error": "In our tests on 150 semiconductors to which it gave 1 to 4 eV, HSE06 missed the measured gap by 0.3 eV on average, and was up to about 1 eV too narrow in ionic ones."}, "notes": ["The distances are means over each shared site's 6 nearest atoms.", "The formation energy is relative to hcp Cd, hcp Mg, graphite and N₂ molecules.", "Coordinates of k are in the reciprocal axes of the conventional cell."], "structure": {"cell": {"a": 3.444, "c": 14.398}, "sites": [[{"Cd": 0.633, "Mg": 0.367}, "3a", 0, 0, 0], ["C", "3b", 0, 0, 0.5], ["N", "6c", 0, 0, 0.4151]], "relaxed_in": "r²SCAN", "starting_structure": "one between the relaxed CdCN2 and MgCN2, both begun in the structure of CdCN2, which is a measured one from the Crystallography Open Database"}, "values": {"band_gap_eV": 3.89, "band_gap_with_spin_orbit_eV": 3.89, "gap_type": null, "bowing_at_this_x_eV": null, "end_members_gaps_in_this_structure_eV": {"CdCN2": 3.63, "MgCN2": 5.08}, "mixing_energy_meV_per_atom": 6.9, "interaction_parameter_eV_per_shared_site": 0.119, "formation_energy_eV_per_atom": -0.283, "density_g_per_cm3": 4.05, "volume_Å3_per_atom": 12.33, "volume_above_vegards_law_percent": 0.1, "mean_nearest_neighbour_distances_Å": {"Cd–N": 2.37, "Mg–N": 2.22}}, "ground_state": {"method": "r²SCAN", "program": "dft", "energy_above_hull_meV_per_atom": 7}, "notes_on_the_results": {"notes": ["The valence top has only 28% of its weight at zone-boundary point k = (0, 0.5, 1), unlike an end member's, so the gap counts as neither direct nor indirect. It may be narrower in a larger cell.", "The bowing has no value, since a band edge is unlike the end members'. Taken as they stand, the gaps would give 1.85 eV.", "That figure is of the gap from zone-boundary point k = (0, 0.5, 1) to zone-boundary point k = (0.5, 0, 0.5), which is 3.63 eV in CdCN2 and 5.50 in MgCN2.", "The structure is the supercell's average, in CdCN2's symmetry, and the atoms lie up to 0.21 Å from its sites. A learned potential took the relaxation's first steps, and DFT finished it."]}, "run_times": {"this_property": ["r²SCAN single point, 2 runs (4 atoms): 4 s (864 k-points) and 5 s (196 k-points, spin-polarised) on 4 vCPUs.", "r²SCAN relaxation (4 atoms, 196 k-points, 5 steps): 5 s on 4 vCPUs (Intel Xeon 6975P-C).", "r²SCAN single point with band energies, 3 runs (4 atoms, 196 k-points): from 6 s (bands at 21 k-points) to 8 s (bands at 150 k-points) on 4 vCPUs (Intel Xeon), summing to 20 s.", "The learned potential PET-MAD, first guess at the structure, which DFT may not use (4 atoms): 13 s on 4 vCPUs (AMD EPYC).", "r²SCAN single point, 5 runs (4 atoms): from 6 s (196 k-points, spin-polarised) to 8 s (240 k-points) on 4 vCPUs (Intel Xeon), summing to 32 s.", "r²SCAN relaxation, 3 runs (4 atoms, 196 k-points): from 5 s (2 steps) to 8 s (6 steps) on 4 vCPUs (Intel Xeon), summing to 21 s.", "r²SCAN relaxation (120 atoms, 2×2×2 k-mesh, 5 steps): 1.9 min on 16 vCPUs (Intel Xeon).", "r²SCAN single point with band energies, 5 runs (4 atoms): from 4 s (196 k-points, bands at 39 k-points) to 7 s (196 k-points, bands at 150 k-points) on 4 vCPUs (Intel Xeon), summing to 24 s.", "r²SCAN single point with band energies (120 atoms, 1 k-point, bands at 10 k-points): 64 s on 16 vCPUs (Intel Xeon).", "The learned potential PET-MAD, relaxations of the shaken end members, with the choice of their supercell (120 atoms): 60 s on 4 vCPUs (AMD EPYC).", "HSE06 single point with band energies, 4 runs (4 atoms, bands at 5 k-points): from 4 s (196 k-points) to 11 s (30 k-points) on 16 vCPUs, summing to 26 s.", "icet and the learned potential PET-MAD, search for a special quasirandom structure, and its relaxation to start DFT from (120 atoms): 74 s on 4 vCPUs (AMD EPYC).", "r²SCAN+SOC single point with band energies, 2 runs (4 atoms, 30 k-points, bands at 5 k-points): 6 to 7 s each on 4 vCPUs (Intel Xeon).", "HSE06 single point with unfolded bands (120 atoms, 1 k-point, bands at 4 k-points): 40 min on 16 vCPUs (Intel Xeon).", "Together these used 12 vCPU-hours.", "Its runs, timed or not, include those on its pure end members."]}}